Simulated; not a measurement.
{"reaction": "RhCp(C2H4)2 → RhCp(C2H4) + C2H4", "what": "Loss of C2H4 from (cyclopentadienyl)bis(ethylene)rhodium as a neutral molecule, in the gas", "ligands": {"Cp": "cyclopentadienyl", "C2H4": "ethylene"}, "about": "Each species is calculated as one uncharged molecule in vacuum, in its lowest form found, whatever its form in a real solid, liquid or vapour. Molecules are chosen to fill series, and some have never been made.", "series": ["Loss of C2H4 from MCp(C2H4)2 as a neutral molecule, in the gas", "Loss of C2H4 from Rh(C2H4)2Z as a neutral molecule, in the gas"], "method": {"program": "The DFT code, in Gaussian basis sets, with all electrons and scalar relativity (X2C).", "structures": "Shapes, conformers and spins were searched with the learned potential OrbMol-v2. The lowest few of each spin were then relaxed in PBE0-D3(BJ), which also gave the harmonic vibrations. That used x2c-TZVPPall on C and H, and the energies' basis on other atoms.", "energies": "Single points on those structures, each with a search for lower electronic states, in x2c-TZVPPall (quadruple zeta from K on) with added diffuse functions, and with no counterpoise correction. Open shells are unrestricted, and so is a singlet where that lowers it. Each species has the spin that is lowest in ωB97M-V, which is the main method. ωB97M(2) is a double hybrid. Its second-order term can fail badly for a partly filled d shell, above all in the first row.", "CCSD(T)": "On restricted Hartree–Fock orbitals, in x2c-TZVPPall, plus MP2's change on going to x2c-QZVPPall with added diffuse functions. Hf to Hg instead have cc-pwCVTZ-PP and cc-pwCVQZ-PP, with core potentials. The valence is correlated, with any shells just under it, and the rest is frozen. It isn't extrapolated to a complete basis.", "thermal_terms": "An ideal gas at 1 bar, of rigid rotors with PBE0-D3(BJ)'s unscaled harmonic vibrations. The entropy of modes under about 100 cm⁻¹ is damped by Grimme's formula. Only one conformer counts, so entropies and free energies of floppy molecules are rough. All the methods share these terms, and the spin–orbit shift.", "charges_and_bond_orders": "Intrinsic charges and spin populations come from the DFT code's own form of intrinsic atomic orbitals, and bond orders are Wiberg–Mayer indices in similar orbitals.", "spin_orbit_coupling": "Its shift is that of self-consistent two-component PBE0, in a triple-zeta basis with spin–orbit core potentials on heavy atoms. A light degenerate radical has its first-order lowering instead, and a free F, Cl or Br atom has its hydride's shift plus that lowering (an atom's from the DFT code's built-in PBE atom)."}, "check_against_measurements": "This reaction counts as unchecked, as the check had too few cases like it. On 25 measured binding enthalpies of neutral ligands (mostly CO on transition metals, and amines and ethers on group 13), ωB97M-V is off by a mean of 13 kJ/mol (12%), and misses the marks that were set beforehand.", "check_of_the_search": "Of 139 random reactions that were searched again, with 2.5 times the effort and other random starts, 0 of 263 species and 2 of 32 saddles came out over 4 kJ/mol lower. The largest fall in a barrier was 41 kJ/mol (13%). The reaction enthalpies moved by a mean of 0.1 kJ/mol (0.04%). That leaves out 1 whose repeat hadn't ended.", "products_less_reactants": {"enthalpy_at_298_K_kJ_per_mol": {"ωB97M-V": 158.0, "PBE0-D3(BJ)": 171.8, "r²SCAN-D4": 180.8, "ωB97M(2)": 181.3, "CCSD(T)": 173.2}, "agreement": "The 5 values agree on its sign. They span 23 kJ/mol, or 15% of ωB97M-V's.", "its_parts_kJ_per_mol": {"ωB97M-V electronic energy": 168.3, "spin–orbit shift": -0.6, "PBE0-D3(BJ) zero-point energy": -13.3, "heating to 298 K": 3.6}, "PBE0-D3(BJ)_entropy_at_298_K_J_per_mol_K": 159, "ωB97M-V_Gibbs_energy_at_1_bar_kJ_per_mol": {"298 K": 111, "500 K": 78, "700 K": 46}, "D3(BJ)_dispersion's_part_of_PBE0's_value_kJ_per_mol": 18.5}, "the_broken_bond_in_PBE0-D3(BJ)": {"ligand": "C2H4", "binds": "by 2 of its 2 possible donor atoms", "distances_Å": {"Rh–C": [2.106, 2.109]}, "sum_of_those_bonds'_orders": 1.07, "ligand's_intrinsic_charge_e": -0.2, "ligand's_Bader_charge_e": -0.14, "electronic_energy_to_part_the_unrelaxed_fragments_kJ_per_mol": 256, "their_relaxation_afterwards_kJ_per_mol": {"the rest": -24, "the ligand": -49}}, "ceilings_on_the_rate": {"method": "A rough ceiling, as no path was searched: the equilibrium constant, times the rate at which the two products would rejoin if every collision of hard spheres 5 Å across did so, and at most kT/h. A barrier to rejoining, a change of spin or the need to line up makes the real rate lower, perhaps by powers of ten. It's the forward rate alone, in the high-pressure limit, so a small molecule at a reactor's pressure can be far slower, and a surface far faster. The rates aren't checked against measurements, and an error of 10 kJ/mol changes one 8-fold at 300 °C. The methods share their entropies, whose error can be tenfold too, and isn't in the spread.", "200 °C": {"log10_of_the_rate_per_s": {"ωB97M-V": 0.8, "PBE0-D3(BJ)": -0.7, "r²SCAN-D4": -1.7, "ωB97M(2)": -1.8, "CCSD(T)": -0.9}, "spread_across_methods_in_powers_of_ten": 2.6, "in_ωB97M-V": {"set_by": "the products' parting", "ΔH_kJ_per_mol": 157, "log10_of_the_prefactor_of_exp(−ΔH/RT)_per_s": 18.1}}, "300 °C": {"log10_of_the_rate_per_s": {"ωB97M-V": 3.8, "PBE0-D3(BJ)": 2.6, "r²SCAN-D4": 1.7, "ωB97M(2)": 1.7, "CCSD(T)": 2.4}, "spread_across_methods_in_powers_of_ten": 2.1, "in_ωB97M-V": {"set_by": "the products' parting", "ΔH_kJ_per_mol": 156, "log10_of_the_prefactor_of_exp(−ΔH/RT)_per_s": 18.0}}, "400 °C": {"log10_of_the_rate_per_s": {"ωB97M-V": 5.9, "PBE0-D3(BJ)": 4.9, "r²SCAN-D4": 4.1, "ωB97M(2)": 4.1, "CCSD(T)": 4.7}, "spread_across_methods_in_powers_of_ten": 1.8, "in_ωB97M-V": {"set_by": "the products' parting", "ΔH_kJ_per_mol": 154, "log10_of_the_prefactor_of_exp(−ΔH/RT)_per_s": 17.9}}}, "species": [{"species": "RhCp(C2H4)2", "name": "(cyclopentadienyl)bis(ethylene)rhodium", "formula": "C9H13Rh", "spin": "singlet", "spins_tried": ["singlet", "triplet"], "starts_relaxed": {"by the learned potential": 38, "by DFT, until clearly higher": 2}, "in_PBE0-D3(BJ)": {"bonds_to_the_centre": [{"ligand": "Cp", "count": 1, "binds": "by 5 of its 5 possible donor atoms", "distances_Å": {"Rh–C": [2.208, 2.216, 2.241, 2.269, 2.271]}, "sum_of_those_bonds'_orders": 1.09, "ligand's_intrinsic_charge_e": -0.35}, {"ligand": "C2H4", "count": 2, "binds": "by 2 of its 2 possible donor atoms", "distances_Å": {"Rh–C": [2.106, 2.109]}, "sum_of_those_bonds'_orders": 1.07, "ligand's_intrinsic_charge_e": -0.2}], "angles_degrees": {"C2H4–Rh–C2H4": [95], "C2H4–Rh–Cp": [133]}, "centre's_charge_e": {"intrinsic": 0.76, "Bader": 0.51}, "dipole_moment_D": 0.77, "highest_filled_level_eV": -5.74, "orbital_gap_eV": 5.27, "zero_point_energy_kJ_per_mol": 507.7, "entropy_at_298_K_J_per_mol_K": 428, "strongest_harmonic_infrared_bands_[cm⁻¹,km/mol]": [[807, 67], [1228, 26], [1243, 32], [3133, 48], [3230, 46]], "atoms_Å": "Rh 0.000 0.000 0.000; C 0.162 -2.210 0.018; C 1.187 -1.735 -0.859; C 2.063 -0.938 -0.106; C 1.582 -0.912 1.240; C 0.438 -1.749 1.330; H -0.655 -2.857 -0.267; H 1.258 -1.938 -1.916; H 2.931 -0.417 -0.478; H 2.049 -0.389 2.061; H -0.125 -1.972 2.221; C -1.273 0.406 -1.632; C -2.045 0.112 -0.493; H -1.206 1.424 -1.995; H -1.131 -0.348 -2.399; H -2.501 -0.866 -0.383; H -2.571 0.905 0.025; C 0.516 2.044 0.012; C -0.261 1.746 1.147; H 0.087 2.608 -0.807; H 1.592 2.146 0.104; H -1.290 2.077 1.202; H 0.216 1.623 2.114"}}, {"species": "RhCp(C2H4)", "name": "(cyclopentadienyl)(ethylene)rhodium", "formula": "C7H9Rh", "spin": "singlet", "spins_tried": ["singlet", "triplet"], "electronic_energies_of_other_low_spins_over_this_one_kJ_per_mol": {"triplet": {"ωB97M-V": 32.8, "PBE0-D3(BJ)": 30.8, "r²SCAN-D4": 29.0, "ωB97M(2)": 47.5}}, "starts_relaxed": {"by the learned potential": 98, "by DFT, until clearly higher": 3}, "in_PBE0-D3(BJ)": {"bonds_to_the_centre": [{"ligand": "Cp", "count": 1, "binds": "by 5 of its 5 possible donor atoms", "distances_Å": {"Rh–C": [2.061, 2.217, 2.218, 2.269, 2.27]}, "sum_of_those_bonds'_orders": 1.53, "ligand's_intrinsic_charge_e": -0.28}, {"ligand": "C2H4", "count": 1, "binds": "by 2 of its 2 possible donor atoms", "distances_Å": {"Rh–C": [2.062, 2.062]}, "sum_of_those_bonds'_orders": 1.21, "ligand's_intrinsic_charge_e": -0.33}], "angles_degrees": {"C2H4–Rh–Cp": [146]}, "centre's_charge_e": {"intrinsic": 0.61, "Bader": 0.43}, "dipole_moment_D": 0.96, "highest_filled_level_eV": -5.29, "orbital_gap_eV": 3.32, "zero_point_energy_kJ_per_mol": 360.3, "entropy_at_298_K_J_per_mol_K": 368, "strongest_harmonic_infrared_bands_[cm⁻¹,km/mol]": [[795, 63], [950, 22], [1202, 66], [3092, 14], [3199, 25]], "atoms_Å": "Rh 0.000 0.000 0.000; C -0.229 1.508 -1.386; C -0.926 2.003 -0.220; C 0.027 2.127 0.791; C 1.329 1.823 0.245; C 1.190 1.509 -1.107; H -0.676 1.325 -2.352; H -1.985 2.183 -0.139; H -0.167 2.407 1.815; H 2.255 1.842 0.800; H 1.977 1.260 -1.800; C -0.043 -1.819 -0.970; C -1.326 -1.519 -0.430; H 0.137 -1.763 -2.038; H 0.587 -2.546 -0.459; H -2.147 -1.229 -1.078; H -1.647 -2.023 0.480"}}, {"species": "C2H4", "name": "ethylene", "formula": "C2H4", "smiles": "C=C", "spin": "singlet"}], "run_times": ["search over shapes, conformers and spins, with the learned potential OrbMol-v2, 3 runs (6 to 23 atoms): 14 to 241 s each on 4 vCPUs (AMD EPYC).", "PBE0-D3(BJ) relaxations and vibrations, in the DFT code, 2 runs (17 to 23 atoms): 354 to 738 s each on 8 vCPUs (AMD EPYC).", "single points in four functionals, with PBE0's charges and bond orders, in the DFT code, 3 runs (17 to 23 atoms): 308 to 627 s each on 8 vCPUs (AMD EPYC).", "PBE0-D3(BJ) relaxations and vibrations, in the DFT code (6 atoms): 10 s on 4 vCPUs (AMD EPYC).", "single points in four functionals, with PBE0's charges and bond orders, in the DFT code (6 atoms): 17 s on 4 vCPUs (AMD EPYC).", "PBE0 single points without and with spin–orbit coupling, in the DFT code, 2 runs (17 to 23 atoms): 26 to 34 s each on 8 vCPUs (AMD EPYC, Intel Xeon).", "CCSD(T) in a triple-zeta basis, and MP2 in a quadruple-zeta one, in the DFT code (23 atoms): 28 s on one H200.", "CCSD(T) in a triple-zeta basis, and MP2 in a quadruple-zeta one, in the DFT code (17 atoms): 325 s on 16 vCPUs (AMD EPYC).", "PBE0 single points without and with spin–orbit coupling, in the DFT code (6 atoms): 3 s on 4 vCPUs (AMD EPYC).", "CCSD(T) in a triple-zeta basis, and MP2 in a quadruple-zeta one, in the DFT code (6 atoms): 5 s on 4 vCPUs (AMD EPYC).", "PBE0-D3(BJ) single points of the two unrelaxed fragments, in the DFT code (17 atoms): 43 s on 8 vCPUs (AMD EPYC)."]}